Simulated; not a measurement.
{"formula": "CrSbS2", "space_group": "P2_1/m", "property": "relaxed structure and formation energy", "method": {"name": "r²SCAN", "program": "dft", "known_error": "On magnetic metals in our tests, it missed measured formation enthalpies by 0.08 eV per atom and volumes by 2% on average. Its competing phases and elements may have used any of our builds. Put on one zero, their energies agreed within 0.13 meV per atom in nine of ten, but about one magnetic run in fifty ended in another state."}, "notes": ["A learned potential took the relaxation's first steps, and DFT finished it. No distortion of lower symmetry was looked for, except any that an order of spins or orbitals brings, so the crystal may be unstable against one.", "The values with spin–orbit coupling rest on a further run, with no atom moved and the spins started along c. All the others leave it out.", "The hull is built from a list of measured and predicted phases of these elements, in the same method. Most of those were relaxed by a learned potential and then loosely by DFT, which in a few left the potential's cell as it was.", "In our tests the cohesive energies of 22 transition metals missed by 0.4 eV per atom on average, and a compound carries its elements' errors in proportion.", "The states at the Fermi level are averaged over about 0.1 eV.", "A label such as S1 counts that element's sites, in the structure's order.", "Our list of phases has no other structure of this formula, so none was compared.", "Without a U, r²SCAN can turn an insulating sulfide or selenide with moments into a metal, as r²SCAN did GaV₄S₈ in our tests, though most such metals had no gap in HSE06 either.", "r²SCAN can give a metal moments that are too large, or that the real one lacks, and can choose the wrong order."], "caution": "Some of these results are doubtful; see the notes after them.", "values": {"formation_energy_eV_per_atom": -0.681, "energy_above_hull_meV_per_atom": 43, "cohesive_energy_eV_per_atom": 3.67, "band_gap_eV": 0.0, "states_at_fermi_level_per_eV_per_atom": 0.13, "unenhanced_sommerfeld_coefficient_mJ_per_K2_per_mol_of_atoms": 0.3, "density_g_per_cm3": 4.68, "volume_Å3_per_atom": 21.1, "magnetic_order": "antiferromagnetic", "kind_of_order_is_decided_in_this_method": true, "net_moment_μB_per_formula_unit": 0.0, "formation_energy_with_spin_orbit_eV_per_atom": -0.678, "band_gap_with_spin_orbit_eV": 0.0, "states_at_fermi_level_with_spin_orbit_per_eV_per_atom": 0.13, "dimensions_of_bonding": 3, "is_polar": false, "nearest_neighbours_Å": {"Cr–S": 2.37, "Sb–S": 2.69}, "neighbours": {"Cr": "6 S at 2.37 to 2.41 Å [CrS₆ octahedron, angles 85 to 95°]", "Sb": "2 S at 2.69 and 2.78 Å (173° apart) and 2 Sb at 3.13 Å", "S1": "3 Cr (2 at 2.40 and 1 at 2.41 Å) and 1 Sb at 2.69 Å", "S2": "3 Cr (1 at 2.37 and 2 at 2.39 Å) and 1 Sb at 2.78 Å"}, "shortest_distances_of_other_pairs_Å": {"Cr–Cr": 3.37}, "lowest_mixture_of_other_formulas": [{"formula": "Cr2S3", "space_group": "R-3", "share_of_atoms": 0.417, "formation_energy_eV_per_atom": -1.044, "structure_is_from": "the Materials Project"}, {"formula": "CrSbS3", "space_group": "Pnma", "share_of_atoms": 0.417, "formation_energy_eV_per_atom": -0.693, "structure_is_from": "the Materials Project"}, {"formula": "Sb", "share_of_atoms": 0.167}], "energy_above_that_mixture_meV_per_atom": 43}, "structure": {"cell": {"a": 5.956, "b": 3.53, "c": 8.374, "beta": 106.57}, "sites": [["Cr", "2e", 0.2434, 0.25, 0.0065], ["Sb", "2e", 0.7789, 0.25, 0.4888], ["S", "2e", 0.6542, 0.25, 0.1542], ["S", "2e", 0.8519, 0.25, 0.8313]], "relaxed_in": "r²SCAN", "before_relaxation": {"source": "a calculated one from the Alexandria database", "space_group": "P2_1/m", "cell": {"a": 6.023, "b": 3.584, "c": 8.312, "beta": 105.5}, "sites": [["Cr", "2e", 0.2489, 0.25, 0.0062], ["Sb", "2e", 0.7913, 0.25, 0.494], ["S", "2e", 0.6508, 0.25, 0.1545], ["S", "2e", 0.8617, 0.25, 0.8381]]}}, "notes_on_the_results": {"notes": ["Through its 6 S, Cr shares edges with 6 Cr. That count leaves out Sb.", "The formation energy is relative to antiferromagnetic bcc Cr, rhombohedral Sb and orthorhombic S₈.", "Against the structure on which the magnetic orders were first compared, the lowest one's relaxation strains the crystal by up to 2.5% and shifts atoms by up to 0.08 Å.", "Its electrons could fill whole bands, but these overlap the next by at least 1.91 eV."]}, "run_times": {"relaxation_and_ground_state": ["The learned potential PET-OMat, first guess at the structure, which DFT may not use (8 atoms): 8 s on 4 vCPUs (AMD EPYC).", "r²SCAN single point, 8 runs (8 atoms): from 5 s (180 k-points, light settings) to 16 s (200 k-points, spin-polarised, light settings) on 4 vCPUs (AMD EPYC), summing to 88 s.", "r²SCAN single point, 13 runs (spin-polarised): from 6 s (16 atoms, 100 k-points, light settings) to 28 s (16 atoms, 280 k-points) on 16 vCPUs (AMD EPYC), summing to 2.8 min.", "r²SCAN relaxation, 7 runs (spin-polarised): from 20 s (8 atoms, 240 k-points, 8 steps) to 66 s (16 atoms, 280 k-points, 10 steps) on 16 vCPUs, summing to 4.2 min.", "r²SCAN single point with band energies (16 atoms, 280 k-points, bands at 206 k-points, spin-polarised): 42 s on 16 vCPUs (AMD EPYC).", "r²SCAN single point with density of states (16 atoms, 70 k-points, 560-point k-mesh for the density of states, spin-polarised): 28 s on 16 vCPUs (AMD EPYC).", "r²SCAN+SOC single point with density of states (16 atoms, 70 k-points, 560-point k-mesh for the density of states): 84 s on 16 vCPUs (AMD EPYC).", "Together these used 2.7 vCPU-hours."]}}